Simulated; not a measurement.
{"subject": "2H-MoTe₂ with C on 2.08% of the Te sites (5.4×10²⁰ cm⁻³)", "series": ["Dopants on 2.08% of the Te sites of 2H-MoTe₂ (5.4×10²⁰ cm⁻³)", "C on Te in 2H-MoTe₂"], "host": {"name": "2H-MoTe₂", "space_group": "P6_3/mmc", "conventional_vectors_ang": {"a": [3.542, 0.0, 0.0], "b": [-1.771, 3.068, 0.0], "c": [0.0, 0.0, 14.181]}, "about": "Its lattice was relaxed beforehand in our DFT code, with r²SCAN+rVV10. It's the bulk layered crystal, and not a monolayer. Where the cell has several layers, only one holds a dopant.", "conduction_edge_at": "0.58 of the way from Γ to K", "valence_edge_at": "Γ"}, "cell": {"about": "One neutral dopant in a periodic cell with the undoped lattice, so the dopants form an ordered array, all of them substitutional, with no pairs, clusters or compensating defects. It doesn't show whether so much can be dissolved, or how much of it would be active in a real sample. In particular, one neutral dopant can't form a negative DX centre by taking another's electron.", "formula": "Mo24Te47C", "nearest_dopants_apart_ang": 12.3, "vectors_ang": [[0.0, 12.271, 0.0], [-10.627, 6.135, 0.0], [0.0, 0.0, 14.181]]}, "structure": {"method": "r²SCAN+rVV10 in VASP 6.6.1 (our patched build), on a k-mesh of 3×3×3, through Γ, with our own optimiser. PBEsol first relaxed 6 starts with no symmetry in a cell of 72 atoms: the dopant on its site, with its neighbours moved out or in, with a bond broken in either of two ways, and shaken. r²SCAN+rVV10 then relaxed the lowest few there, each with the symmetry that it nearly had, and the best once more with no symmetry and a bond stretched. A form with less symmetry is taken only if it's lower by about 0.03 eV. In r²SCAN+rVV10, a dopant whose valence differs from the replaced atom's began with a moment, and unless one is given lost it, or was lower without it. A hybrid's own relaxation, which wasn't run, might trap a carrier that this leaves free.", "site": "Te site, beside 3 Mo", "point_group": "3m", "keeps_the_site's_symmetry": true, "dopant's_move_ang": 1.16, "bonds_ang": ["Mo 2.033", "Mo 2.033", "Mo 2.033", "Te 2.680"], "the_replaced_atom's_bonds_ang": ["Mo 2.722", "Mo 2.722", "Mo 2.722"], "atoms_near_the_dopant_ang": ["C 0.000 0.000 0.000", "Mo 0.000 1.909 0.696", "Mo -1.654 -0.955 0.696", "Mo 1.654 -0.955 0.696", "Te 0.000 0.000 2.680", "Te -1.724 2.988 -1.146", "Te 3.450 -0.001 -1.146", "Te 1.724 2.988 -1.146", "Te -1.726 -2.988 -1.146", "Te -3.450 -0.001 -1.146", "Te 1.726 -2.987 -1.146", "Mo 3.553 2.052 0.624", "Mo 0.000 -4.103 0.624", "Mo -3.553 2.052 0.624"]}, "lattice_strain": {"method": "r²SCAN+rVV10 in VASP 6.6.1 (our patched build): the doped cell's stress, less the undoped cell's and corrected for the plane waves' cutoff and the forces left on its atoms, over the host's stiffness. This is the strain that would free the cell, to first order, averaged over the dopant's orientations. It includes the free carriers' own effect. The bands below are at the undoped lattice, and the gap's further change is the undoped host's under this strain, in r²SCAN+rVV10.", "known_error": "Against measured lattices, for 17 dopants in Si, Ge, diamond, GaAs, GaSb and two oxides, the median error in the strain over the dopants' density was 0.25 Å³, or 9%, with every sign right, which passed our check. In those oxides, Nb's in SrTiO₃ was 1% too large, and Sn's in In₂O₃ 37% too small. It has no layered host.", "mean_linear_strain_percent": -0.162, "by_axis_percent": {"across c": -0.242, "along c": -0.002}, "linear_strain_over_the_dopants'_density_ang3": -2.99, "gap's_further_change_eV": 0.006}, "bands": {"method": "Each method is a self-consistent run in VASP 6.6.1 (our patched build) on the structure above, with a Gaussian smearing of 0.08 eV and no spin–orbit coupling. Our own script unfolds its orbitals by projecting them on the host's Bloch states. A doped cell's band edge is where most of the weight of the host's edge state has gone, so the dopant's own states may lie in the gap beyond it. Where the dopant splits degenerate states, an edge or valley is the mean of those that fold onto one k-point of the cell. Changes are from the same cell with no dopant, and an edge's own shift is against the mean potential at the cores of the host's atoms beyond the dopant's neighbours. A share on an atom is that of the weight within all the atoms' spheres. Carriers count as free where over half of their orbital (or 35%, if that gives a whole number of them) lies on the host's few states nearest the edge, or nearly all on its nearest dozen, and the edge itself holds some. Two filled orbitals that share one such state evenly count as one. The plane waves reach 430 eV, with the PAW files C_GW, Mo_sv and Te_GW. Levels are from the doped cell's valence edge, and their ranges are over the k-points that were run. The dopant's own are the states with over a quarter of their weight on it, within the energies that were looked at.", "known_error": "Which of a dopant's carriers are bound, and its own levels, weren't checked against measurements, and one dopant in a cell can't be a mixture of charge states. Mo on 6.25% of In₂O₃'s In sites has no free electrons here in HSE06, though measured Mo-doped films have 2 to 5×10²⁰ cm⁻³. In our tests on F in ZnO and Al in Si, a cutoff of 620 eV with finer grids moved the meta-GGAs' change of gap, Fermi level and mass by at most 1%. For Al in 54 atoms of Si, a finer k-mesh moved HSE06's by 3%, 1% and under 1%. The array's shape matters. For 147 dopants in two shapes of cell, scaled to one concentration, r²SCAN's change of gap differed by a median of 0.012 eV (28% of it), and for one in ten by over 0.04 eV, or more than its own size.", "r²SCAN, a meta-GGA": {"k_mesh": "5×5×5, through Γ", "spin": "It was run without spin.", "outcome": "It gives no free carriers.", "undoped_gap_eV": 0.878, "gap_change_eV": 0.096, "conduction_edge": {"shift_eV": 0.006, "weight_kept_percent": 92, "on_the_dopant_percent": 1.8, "split_between": [{"shift_eV": -0.237, "weight_percent": 20}, {"shift_eV": 0.054, "weight_percent": 58}, {"shift_eV": 0.132, "weight_percent": 8}]}, "valence_edge": {"shift_eV": -0.089, "weight_kept_percent": 84, "on_the_dopant_percent": 1.5, "split_between": [{"shift_eV": -0.089, "weight_percent": 84}, {"shift_eV": 0.645, "weight_percent": 9}]}, "gap_between_the_cell's_filled_and_empty_bands_at_the_k_points_run_eV": 0.721, "next_valleys": [{"band": "conduction", "at": "K", "from_the_edge_when_undoped_eV": 0.139, "change_eV": -0.038}, {"band": "valence", "at": "K", "from_the_edge_when_undoped_eV": 0.071, "change_eV": -0.081}], "valence_band_at_the_level_that_one_hole_for_each_dopant_would_reach": {"slope_over_the_undoped_band's": 0.29, "at_each_pair_of_k_points": [0.19, 0.35], "with_only_the_seven_nearest_put_down_to_the_array": 0.23, "with_the_array's_own_slowing": 0.21, "weight_kept_percent": 56, "on_the_dopant_percent": 1.1, "mostly_in_its_shell": "p", "on_the_replaced_atom_when_undoped_percent": 0.6}, "impurity_bands_in_the_gap": [{"mean_eV": 0.78, "range_eV": [0.73, 0.84], "filled_percent": 0, "on_the_dopant_percent": 8, "on_its_neighbours_percent": 10, "can_hold_electrons": 2}], "energies_looked_at_eV": [-1.2, 1.9], "notes": ["The cell's own gap is narrower than that between these edges, since other states lie between them."]}, "TASK, a meta-GGA made for band gaps": {"k_mesh": "5×5×5, through Γ", "spin": "It was run without spin.", "outcome": "It gives no free carriers.", "undoped_gap_eV": 1.085, "gap_change_eV": 0.096, "conduction_edge": {"shift_eV": 0.003, "weight_kept_percent": 92, "on_the_dopant_percent": 1.6, "split_between": [{"shift_eV": -0.322, "weight_percent": 16}, {"shift_eV": 0.004, "weight_percent": 10}, {"shift_eV": 0.069, "weight_percent": 58}]}, "valence_edge": {"shift_eV": -0.093, "weight_kept_percent": 85, "on_the_dopant_percent": 1.4, "split_between": [{"shift_eV": -0.093, "weight_percent": 85}, {"shift_eV": 0.771, "weight_percent": 9}]}, "gap_between_the_cell's_filled_and_empty_bands_at_the_k_points_run_eV": 0.811, "next_valleys": [{"band": "conduction", "at": "K", "from_the_edge_when_undoped_eV": 0.027, "change_eV": -0.037}, {"band": "valence", "at": "K", "from_the_edge_when_undoped_eV": 0.04, "change_eV": -0.083}], "valence_band_at_the_level_that_one_hole_for_each_dopant_would_reach": {"slope_over_the_undoped_band's": 0.33, "at_each_pair_of_k_points": [0.27, 0.38], "with_only_the_seven_nearest_put_down_to_the_array": 0.27, "with_the_array's_own_slowing": 0.25, "weight_kept_percent": 55, "on_the_dopant_percent": 1.1, "mostly_in_its_shell": "p", "on_the_replaced_atom_when_undoped_percent": 0.6}, "impurity_bands_in_the_gap": [{"mean_eV": 0.89, "range_eV": [0.85, 0.96], "filled_percent": 0, "on_the_dopant_percent": 9, "on_its_neighbours_percent": 11, "can_hold_electrons": 2}], "energies_looked_at_eV": [-1.1, 2.1], "notes": ["The cell's own gap is narrower than that between these edges, since other states lie between them."]}, "LAK, a meta-GGA made for gaps and bonding": {"k_mesh": "5×5×5, through Γ", "spin": "It was run without spin.", "outcome": "It gives no free carriers.", "undoped_gap_eV": 0.941, "gap_change_eV": 0.091, "conduction_edge": {"shift_eV": 0.006, "weight_kept_percent": 92, "on_the_dopant_percent": 1.9, "split_between": [{"shift_eV": -0.24, "weight_percent": 21}, {"shift_eV": 0.057, "weight_percent": 60}]}, "valence_edge": {"shift_eV": -0.085, "weight_kept_percent": 85, "on_the_dopant_percent": 1.4, "split_between": [{"shift_eV": -0.085, "weight_percent": 85}, {"shift_eV": 0.708, "weight_percent": 8}]}, "gap_between_the_cell's_filled_and_empty_bands_at_the_k_points_run_eV": 0.736, "next_valleys": [{"band": "conduction", "at": "K", "from_the_edge_when_undoped_eV": 0.172, "change_eV": -0.041}, {"band": "valence", "at": "K", "from_the_edge_when_undoped_eV": 0.025, "change_eV": -0.075}], "impurity_bands_in_the_gap": [{"mean_eV": 0.83, "range_eV": [0.79, 0.9], "filled_percent": 0, "on_the_dopant_percent": 9, "on_its_neighbours_percent": 11, "can_hold_electrons": 2}], "energies_looked_at_eV": [-1.1, 1.9], "notes": ["The cell's own gap is narrower than that between these edges, since other states lie between them."]}, "no_result": {"HSE06": "It wasn't run in this cell."}, "agreement": "The methods agree on the number of free carriers. At the undoped lattice the gap widens in r²SCAN, TASK and LAK."}, "run_times": ["PBEsol relaxation of a doped cell in VASP, 6 runs (72 atoms): 980 to 2,772 s each on 16 vCPUs (AMD EPYC, Intel Xeon).", "r²SCAN+rVV10 relaxation of a doped cell in VASP, 2 runs (72 atoms): 2,376 to 7,286 s each on 32 vCPUs (AMD EPYC, Intel Xeon).", "r²SCAN bands of the doped cell in VASP (72 atoms): 2,516 s on 32 vCPUs (AMD EPYC).", "r²SCAN+rVV10 stress of the doped cell in VASP (72 atoms): 5,246 s on 32 vCPUs (AMD EPYC).", "r²SCAN+rVV10 stress of the undoped cell in VASP (72 atoms): 2,732 s on 32 vCPUs (Intel Xeon).", "r²SCAN bands of the undoped cell in VASP (72 atoms): 1,802 s on 32 vCPUs (AMD EPYC).", "TASK bands of the doped cell in VASP (72 atoms): 2,767 s on 32 vCPUs (AMD EPYC).", "TASK bands of the undoped cell in VASP (72 atoms): 1,801 s on 32 vCPUs (AMD EPYC).", "LAK bands of the doped cell in VASP (72 atoms): 3,158 s on 32 vCPUs (AMD EPYC).", "LAK bands of the undoped cell in VASP (72 atoms): 3,032 s on 32 vCPUs (Intel Xeon)."]}